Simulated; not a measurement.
{"formula": "SrTaON2", "space_group": "C2/m", "property": "orbital make-up of the electronic states", "method": {"name": "r²SCAN, with Löwdin's projections of the states", "program": "our DFT code", "known_error": "In our tests on 61 crystals, our DFT code and VASP agreed within 0.05 eV on a centre and 1 point on a share nine times in ten, but another choice of orbitals often changes a share by 10 to 60% of itself, and typically moves a centre by 0.1 eV, or by 0.3 for an early metal's d and 0.7 for a metal's p."}, "notes": ["Our DFT code projects the states on free atoms' orbitals, made orthogonal by Löwdin's method, and our own script averages over energy, so counts and shares are approximate.", "A shell's centre is the mean energy of the middle 80% of its filled states, over all its element's atoms, and its marks are the means around their 10% and 90% points. Its count includes its share of the bonds, so a formally empty shell has one too.", "What a shell has below the lowest energy that is counted, as in the 2s bands of N, O and F, is left out, so its count can be short.", "Energies are from the valence-band top, and states are counted down to −12 eV. A shell may have gaps between its marks, so its centre is a mean and needn't be a level. Weight in a distant band can pull a mark far out, and the centre too.", "The shares of the highest filled and the lowest empty state are means over any states that are degenerate with them. Those within 0.3 eV can differ, since a flatter band nearby can outweigh that state.", "The rest of the states lies in shells that aren't named, such as most elements' outer s, or in no orbital, as between the atoms. Most metals' empty p shells aren't projected on, so their neighbours' counts and shares take in part of that weight.", "The empty d shell of Sr is projected on for the shares, and not for the counts.", "The d shell of Sr is wide enough to take in part of the neighbours' states, so its weight in the filled states can be too high.", "These states are calculated without spin–orbit coupling, which would split Ta 5d.", "The remaining notes are on the crystal's structure and ground state.", "The gap in r²SCAN is typically 20 to 30% too narrow, by our tests."], "structure": {"cell": {"a": 15.032, "b": 3.654, "c": 6.086, "beta": 107.85}, "sites": [["Sr", "4i", 0.0824, 0, 0.2944], ["Ta", "4i", 0.3416, 0, 0.1009], ["O", "4i", 0.3798, 0, 0.4242], ["N", "4i", 0.1947, 0, 0.0484], ["N", "4i", 0.463, 0, 0.0422]], "relaxed_in": "r²SCAN", "starting_structure": "a calculated one from the Open Quantum Materials Database"}, "values": {"filled_shells": {"Ta 5d": {"electrons_per_atom": 2.8, "centre_eV": -4.07, "lower_mark_eV": -6.2, "upper_mark_eV": -0.9}, "O 2p": {"electrons_per_atom": 5.0, "centre_eV": -3.8, "lower_mark_eV": -4.9, "upper_mark_eV": -2.3}, "N 2p": {"electrons_per_atom": 4.1, "centre_eV": -3.5, "lower_mark_eV": -6.3, "upper_mark_eV": -0.4}}, "shares_within_0.3_eV_of_the_valence_band_top_percent": {"N 2p": 68, "Ta 5d": 14, "Sr 4d": 8, "O 2p": 6, "the rest": 4}, "shares_within_0.3_eV_of_the_conduction_band_bottom_percent": {"Ta 5d": 75, "N 2p": 8, "Sr 4d": 4, "O 2p": 2, "the rest": 11}, "shares_of_the_highest_filled_state_percent": {"N 2p": 74, "Ta 5d": 10, "Sr 4d": 8, "O 2p": 3, "the rest": 5}, "shares_of_the_lowest_empty_state_percent": {"Ta 5d": 88, "N 2p": 6, "Sr 4d": 3, "O 2p": 2, "the rest": 1}}, "ground_state": {"method": "r²SCAN", "program": "our DFT code", "energy_above_hull_meV_per_atom": 95, "magnetic_order": "none"}, "run_times": {"this_property": ["Our DFT code, r²SCAN single point with density of states, 2 runs (10 atoms, 245 k-points, 2,560-point k-mesh for the density of states): 36 to 38 s each on 16 vCPUs (AMD EPYC).", "Of these, the runs added for the analysis of the shells (methods run: r²SCAN) used 9.6 vCPU-minutes.", "Of these, the runs added for the analysis of the band edges (methods run: r²SCAN) used 10 vCPU-minutes.", "A calculation may also rest on runs that weren't added for it."]}}